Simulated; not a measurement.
{"material": "amorphous SiO₂/largely crystalline HfO₂ with an oxide layer of 50% Pr and 50% Zr", "family": "dipole layers between amorphous silica and largely crystalline hafnia", "design": {"dopant": "Zr", "codopant": "Pr", "share": 50}, "added_cations_1e14_per_cm2": {"Pr": 3.63, "Zr": 3.63}, "method": "Learned potentials made this structure. NEP89 quenched the two films, and PET-MAD relaxed them, and then, with every mass set to 25 u, melted the middle of the stack at 5000 K, held it at 3200 K for 4.5 ps, cooled it to 1400 K in 9 ps and then to 100 K, and relaxed it. r²SCAN in our DFT code at 500 eV (PAW, Γ point, dipole correction) then relaxed it for up to 12 steps, towards 0.12 eV/Å. Atoms tagged 0 stayed where the potentials put them, and those tagged 2 moved as one body. The undoped stacks' and crystalline oxides' values were calculated beforehand in our DFT code, with the same PAW files. A threshold shift is the vacuum step of a blank, which is the same stack with a layer of HfO₂, less this stack's. The learned potential is poor for open 4f shells, so it melted La in place of Pr, and only the DFT relaxation tells the two apart. There Pr is trivalent, with its 4f electrons held in the core, so their levels are left out of the gap.", "check_against_measurements": "This method missed its check: for six elements, differences between mean shifts were 0.32 V off, where 0.25 was allowed and predicting no change gives 0.44. That supports a large change's direction, and not its size. The other quantities are unchecked. No measured shift was compared for Pr. No measured shift was compared for Zr.", "limits": "There is no silicon channel, gate metal or fixed charge, and the layer was put at the interface by hand. The potentials have no explicit long-range electrostatics. PET-MAD's energies favour large dipoles more than r²SCAN's do, so it probably exaggerates differences between layers. The slab's free faces can set its gap. The melt's height is fixed by an assumed volume for each oxide, which the added thickness mostly repeats.", "note": "This is one small glass. Its step scatters from glass to glass by 0.6 to 1.2 V, depending on the layer, so only the mean of many is a prediction. A state's shares are as our DFT code divides it among the atoms, and another division would give other shares.", "caution": "Some of these results are doubtful; see the notes after them.", "zero_of_the_shifts": "The blank only adds HfO₂ to HfO₂, which should shift nothing, yet its vacuum step lies 0.26 ± 0.05 V from that of the stack with no layer, for an unknown cause. So the zero of these shifts is unsure by about that much, and those from the blank were mostly more negative than the measured ones.", "threshold_shift_of_all_cells_V": {"mean": -0.477, "standard_error": 0.066, "cells": 127, "mean_from_the_stack_with_no_layer": -0.214}, "r2SCAN": {"vacuum_step_hafnia_less_silica_eV": -1.687, "slab_gap_eV": 4.165, "highest_filled_state_shares": {"Si": 0.02, "O": 0.95, "Hf": 0.02, "Zr": 0.01, "Pr": 0.01}, "lowest_empty_state_shares": {"Si": 0.0, "O": 0.39, "Hf": 0.6, "Zr": 0.01, "Pr": 0.0}, "threshold_shift_V": 0.143, "largest_force_left_eV_per_angstrom": 0.085, "dopants": {"Pr": {"effective_coordination_number": 5.53, "oxygen_bond_angstrom": 2.433, "share_of_its_oxygens_on_Si": 0.42, "share_of_its_oxygens_on_Hf": 0.53}, "Zr": {"effective_coordination_number": 5.54, "oxygen_bond_angstrom": 2.104, "share_of_its_oxygens_on_Si": 0.0, "share_of_its_oxygens_on_Hf": 0.88}}, "Si_O_Si_bridges": 43, "oxygens_on_one_Si": 10, "O_O_bonds": 0}, "structure_from_the_learned_potentials": {"cell_angstrom": [10.5, 10.5, 29.0], "elements": "Si O Si Si Si O O O O Si O O Si O O O O O Si O O Si O O Si Si O Si O Si O O O O Si O O Si O Si O O O Si Si O Si Si Si O Si O O O Si O O O O O O O O Si O O O O O Si O O Hf O Hf O O O O O O Hf O O O Hf Hf O Hf O O Hf Hf Hf O O Hf O Hf O O Hf Hf Hf O Hf O O O Hf O O Hf Hf Hf O O O O O O Hf O O Hf O O O O O O O O O O Hf O O Hf Hf O O O O O Zr Zr O Pr Zr O O O O Pr O O O Pr O O O O Pr O Zr", "tags": "0000100111000100000111001101100111011011100001101100001110011011110010002212121222122121222221112111211221222211221221211221112222211111121111111111111111111111111111", "positions_angstrom": [[8.664, 9.329, 6.157], [10.185, 8.838, 6.096], [7.684, 6.596, 6.01], [7.259, 2.282, 8.436], [7.887, 8.482, 11.466], [2.057, 10.131, 6.078], [5.978, 1.662, 7.642], [2.277, 5.822, 10.984], [4.145, 6.452, 12.531], [2.745, 2.339, 9.049], [9.453, 3.037, 5.163], [3.985, 9.291, 7.553], [4.941, 5.082, 6.183], [10.046, 10.119, 9.6], [10.035, 4.465, 7.412], [1.264, 8.725, 8.142], [8.048, 9.364, 7.677], [1.68, 3.224, 8.209], [7.469, 8.053, 8.476], [3.826, 9.254, 12.364], [3.735, 7.44, 9.759], [2.228, 9.496, 12.197], [6.226, 5.941, 5.667], [8.746, 0.332, 5.547], [5.208, 4.331, 9.109], [3.826, 6.299, 10.956], [8.416, 2.32, 7.321], [9.019, 0.588, 10.448], [4.124, 3.157, 9.215], [5.539, 1.998, 6.096], [4.389, 0.881, 5.826], [0.025, 5.717, 12.205], [0.264, 7.542, 10.208], [7.823, 1.296, 9.579], [3.386, 0.126, 6.867], [2.147, 1.952, 10.476], [0.25, 4.921, 9.778], [2.026, 5.938, 6.031], [8.232, 10.04, 11.426], [5.247, 9.56, 11.716], [6.718, 3.689, 9.075], [6.88, 1.986, 5.174], [7.811, 8.13, 5.409], [4.512, 8.522, 8.854], [0.859, 4.606, 8.326], [9.73, 1.705, 11.305], [2.319, 1.988, 12.11], [1.22, 8.806, 6.52], [0.688, 6.106, 10.796], [4.988, 5.265, 10.421], [9.922, 4.499, 5.783], [8.8, 5.603, 5.388], [1.813, 5.718, 7.631], [5.887, 7.891, 8.336], [8.787, 7.783, 14.103], [1.413, 3.123, 12.774], [6.336, 8.331, 12.003], [4.932, 5.23, 7.787], [3.539, 5.602, 5.565], [1.915, 9.491, 10.591], [1.898, 0.503, 12.696], [0.9, 5.006, 5.267], [5.053, 9.639, 10.082], [0.724, 8.999, 9.633], [7.973, 7.883, 9.98], [8.799, 7.616, 12.472], [4.967, 3.49, 5.872], [1.839, 7.519, 5.778], [1.532, 8.284, 12.97], [8.409, 1.913, 5.75], [7.998, 6.759, 7.624], [3.024, 1.074, 8.111], [6.134, 5.357, 22.311], [7.246, 3.607, 22.021], [6.468, 9.906, 14.82], [9.968, 0.104, 21.823], [0.154, 9.852, 17.803], [7.577, 1.858, 23.835], [7.869, 3.214, 18.881], [4.768, 1.854, 23.786], [9.966, 3.6, 21.819], [3.47, 0.104, 23.41], [6.855, 3.553, 13.03], [1.998, 0.103, 22.018], [7.248, 0.109, 22.021], [1.825, 8.598, 18.371], [0.883, 1.854, 22.3], [10.277, 4.117, 17.857], [0.884, 8.854, 22.302], [2.326, 8.855, 23.832], [2.325, 1.857, 23.826], [8.722, 3.604, 23.408], [0.884, 5.353, 22.301], [9.587, 3.718, 19.736], [0.134, 1.887, 20.056], [3.381, 9.112, 19.607], [6.135, 8.858, 22.309], [3.31, 4.375, 18.546], [9.653, 7.154, 19.642], [8.568, 5.51, 19.854], [4.718, 0.107, 21.827], [7.235, 9.115, 18.528], [4.621, 7.287, 19.749], [8.722, 0.106, 23.41], [7.579, 5.355, 23.837], [10.398, 2.994, 16.069], [10.02, 1.855, 23.779], [4.769, 5.356, 23.785], [1.997, 7.104, 22.019], [6.132, 1.857, 22.31], [5.919, 1.834, 20.218], [8.373, 2.668, 16.363], [3.471, 7.103, 23.411], [3.468, 3.604, 23.41], [9.922, 0.024, 19.701], [9.965, 7.103, 21.819], [4.768, 8.854, 23.782], [5.927, 8.877, 20.2], [2.325, 5.354, 23.831], [5.318, 5.61, 16.195], [0.682, 8.85, 20.164], [8.724, 7.105, 23.41], [7.578, 8.861, 23.836], [1.899, 3.515, 16.549], [4.65, 3.383, 19.671], [5.557, 5.413, 19.974], [4.717, 7.105, 21.826], [10.02, 5.352, 23.776], [4.717, 3.604, 21.827], [1.997, 3.606, 22.014], [10.02, 8.85, 23.778], [8.31, 7.431, 18.033], [0.535, 7.035, 18.091], [8.627, 8.891, 20.031], [5.279, 8.396, 15.15], [9.75, 9.814, 15.954], [0.718, 5.242, 20.06], [7.246, 7.108, 22.026], [4.585, 0.26, 19.722], [5.5, 2.227, 13.505], [8.238, 0.532, 18.792], [7.781, 9.946, 16.561], [2.755, 5.895, 16.101], [8.317, 9.378, 14.231], [7.796, 6.681, 14.689], [7.094, 1.798, 17.574], [3.907, 4.048, 16.414], [2.728, 8.785, 16.635], [9.649, 3.528, 12.551], [4.188, 7.42, 16.533], [3.071, 6.882, 18.53], [5.46, 3.204, 17.696], [6.007, 1.262, 15.287], [5.653, 7.596, 18.024], [7.2, 5.394, 17.827], [10.394, 1.042, 15.436], [4.526, 3.627, 14.591], [5.877, 0.173, 12.831], [5.945, 5.64, 13.756], [5.72, 0.08, 18.078], [3.414, 1.807, 19.557], [10.257, 4.325, 14.702], [10.167, 7.956, 14.986], [1.476, 6.283, 13.94], [3.923, 2.171, 12.349], [1.562, 5.202, 18.072]]}, "structure_after_r2SCAN": {"cell_angstrom": [10.5, 10.5, 29.0], "elements": "Si O Si Si Si O O O O Si O O Si O O O O O Si O O Si O O Si Si O Si O Si O O O O Si O O Si O Si O O O Si Si O Si Si Si O Si O O O Si O O O O O O O O Si O O O O O Si O O Hf O Hf O O O O O O Hf O O O Hf Hf O Hf O O Hf Hf Hf O O Hf O Hf O O Hf Hf Hf O Hf O O O Hf O O Hf Hf Hf O O O O O O Hf O O Hf O O O O O O O O O O Hf O O Hf Hf O O O O O Zr Zr O Pr Zr O O O O Pr O O O Pr O O O O Pr O Zr", "tags": "0000100111000100000111001101100111011011100001101100001110011011110010002212121222122121222221112111211221222211221221211221112222211111121111111111111111111111111111", "positions_angstrom": [[8.664, 9.329, 6.157], [10.185, 8.838, 6.096], [7.684, 6.596, 6.01], [7.259, 2.282, 8.436], [7.826, 8.499, 11.481], [2.057, 10.131, 6.078], [5.978, 1.662, 7.642], [2.195, 5.931, 11.018], [4.095, 6.634, 12.472], [2.739, 2.339, 9.046], [9.453, 3.037, 5.163], [3.985, 9.291, 7.553], [4.941, 5.082, 6.183], [10.064, 10.24, 9.513], [10.035, 4.465, 7.412], [1.264, 8.725, 8.142], [8.048, 9.364, 7.677], [1.68, 3.224, 8.209], [7.469, 8.053, 8.476], [3.82, 9.543, 12.331], [3.683, 7.465, 9.72], [2.206, 9.651, 12.158], [6.226, 5.941, 5.667], [8.746, 0.332, 5.547], [5.186, 4.337, 9.114], [3.763, 6.361, 10.928], [8.416, 2.32, 7.321], [9.024, 0.625, 10.429], [4.125, 3.145, 9.23], [5.539, 1.998, 6.096], [4.389, 0.881, 5.826], [-0.139, 5.885, 12.062], [0.199, 7.662, 10.156], [7.771, 1.258, 9.574], [3.386, 0.126, 6.867], [2.09, 1.991, 10.452], [0.233, 4.977, 9.749], [2.026, 5.938, 6.031], [8.396, 9.985, 11.433], [5.218, 9.773, 11.623], [6.704, 3.693, 9.082], [6.88, 1.986, 5.174], [7.811, 8.13, 5.409], [4.512, 8.522, 8.854], [0.859, 4.606, 8.326], [9.661, 1.792, 11.264], [2.208, 2.114, 12.086], [1.22, 8.806, 6.52], [0.614, 6.222, 10.711], [4.909, 5.287, 10.418], [9.922, 4.499, 5.783], [8.8, 5.603, 5.388], [1.813, 5.718, 7.631], [5.887, 7.891, 8.336], [8.748, 7.857, 14.191], [1.301, 3.28, 12.697], [6.256, 8.518, 11.972], [4.932, 5.23, 7.787], [3.539, 5.602, 5.565], [1.914, 9.597, 10.545], [1.791, 0.633, 12.674], [0.9, 5.006, 5.267], [5.017, 9.701, 10.0], [0.72, 9.106, 9.6], [7.913, 7.865, 10.006], [8.45, 7.482, 12.592], [4.967, 3.49, 5.872], [1.839, 7.519, 5.778], [1.548, 8.409, 12.891], [8.409, 1.913, 5.75], [7.998, 6.759, 7.624], [3.024, 1.074, 8.111], [6.1, 5.998, 21.923], [7.212, 4.248, 21.633], [6.538, 10.365, 14.548], [9.933, 0.746, 21.435], [0.163, 10.443, 17.462], [7.542, 2.499, 23.447], [7.879, 3.886, 18.416], [4.734, 2.496, 23.399], [9.932, 4.241, 21.431], [3.436, 0.745, 23.022], [6.94, 3.905, 12.704], [1.964, 0.745, 21.63], [7.213, 0.75, 21.634], [1.84, 9.205, 18.02], [0.848, 2.495, 21.912], [10.405, 4.576, 17.487], [0.85, 9.496, 21.915], [2.292, 9.496, 23.445], [2.291, 2.498, 23.438], [8.688, 4.246, 23.02], [0.85, 5.994, 21.913], [9.578, 4.347, 19.33], [0.125, 2.513, 19.688], [3.399, 9.738, 19.221], [6.101, 9.5, 21.921], [3.301, 4.95, 18.155], [9.658, 7.779, 19.254], [8.571, 6.147, 19.401], [4.684, 0.748, 21.439], [7.252, 9.748, 18.174], [4.643, 7.909, 19.361], [8.687, 0.748, 23.022], [7.544, 5.997, 23.449], [10.491, 3.362, 15.744], [9.986, 2.496, 23.392], [4.734, 5.997, 23.398], [1.962, 7.746, 21.631], [6.098, 2.499, 21.922], [5.929, 2.463, 19.832], [8.458, 3.128, 15.973], [3.436, 7.745, 23.023], [3.434, 4.246, 23.022], [9.92, 0.651, 19.331], [9.931, 7.744, 21.431], [4.734, 9.495, 23.395], [5.929, 9.511, 19.818], [2.291, 5.995, 23.444], [5.243, 6.158, 15.828], [0.688, 9.475, 19.798], [8.69, 7.746, 23.023], [7.544, 9.502, 23.449], [1.979, 3.972, 16.054], [4.693, 4.015, 19.276], [5.537, 6.034, 19.606], [4.683, 7.746, 21.438], [9.986, 5.994, 23.388], [4.683, 4.246, 21.44], [1.963, 4.247, 21.627], [9.986, 9.491, 23.391], [8.365, 8.121, 17.619], [0.563, 7.635, 17.732], [8.63, 9.514, 19.673], [5.327, 8.933, 14.885], [9.79, 10.179, 15.631], [0.688, 5.881, 19.684], [7.212, 7.749, 21.638], [4.586, 0.892, 19.329], [5.513, 2.622, 13.223], [8.22, 1.169, 18.49], [7.859, 10.602, 16.24], [2.69, 6.417, 15.82], [8.289, 9.458, 14.133], [7.798, 6.824, 14.975], [7.132, 2.378, 17.184], [3.931, 4.544, 16.074], [2.73, 9.38, 16.284], [9.511, 3.729, 12.372], [4.133, 7.97, 16.174], [3.087, 7.482, 18.176], [5.469, 3.768, 17.308], [6.062, 1.755, 14.957], [5.669, 8.187, 17.633], [7.227, 6.078, 17.33], [10.362, 1.399, 15.051], [4.653, 4.118, 14.253], [5.94, 0.487, 12.548], [6.068, 5.982, 13.51], [5.73, 0.689, 17.691], [3.437, 2.442, 19.157], [10.224, 4.706, 14.44], [10.197, 8.115, 14.854], [1.501, 6.304, 13.697], [3.804, 2.347, 12.324], [1.572, 5.798, 17.684]]}, "notes_on_the_results": {"known_limit": "Where our DFT code holds a lanthanide's 4f shell in the core, it uses pslibrary's PAW files with an added f projector. That projector was set by agreement with VASP, so a repeat in VASP isn't wholly independent. "}, "run_times": ["melt and quench of 2 cells with the learned potential PET-MAD, 64 runs (166 atoms): 2,256 to 5,454 s each on 4 vCPUs (AMD EPYC, Intel Xeon).", "r²SCAN relaxation in our DFT code, 128 runs (166 atoms): 138 to 1,035 s each on 16 vCPUs (AMD EPYC, Intel Xeon).", "HSE06 single point in our DFT code, 4 runs (166 atoms): 427 to 1,024 s each on 16 vCPUs (AMD EPYC, Intel Xeon)."]}